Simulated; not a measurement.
{"step": "CH3C(C)C* → CH3CC* + C*", "face": "Ir(111)", "about": "Part of a network of reactions for the thermal atomic layer deposition of Ir on itself. The slab was cut from the crystal at rev-vdW-DF2's lattice (a = 3.859 Å), and is 11.1 Å thick, with its lowest 67% of atoms held. In rev-vdW-DF2's tests of this slab with Cl, CO and an adatom, a finer k-mesh than the energies' moved an energy of adsorption by up to 0.02 eV (1.0%), a wider cell (where the site was the same) by 0.05 eV (2.3%), and more held layers by 0.06 eV (2.9%), where the percentages are of those energies' mean size.", "method": "Plane-wave PAW DFT in our DFT code. rev-vdW-DF2 made the structures and vibrations, from starts that learned potentials proposed, and r²SCAN+rVV10, optB88-vdW and RPBE are single points on those structures. optB88-vdW is close kin to rev-vdW-DF2, so their agreement shows little, and RPBE has no dispersion, so it binds large fragments too weakly. A star marks what is adsorbed. Each fragment is alone in its cell on a clean face, where a film that grows is crowded and rough. Energies are electronic, with no zero-point energy unless they say so. The slab is Ir96, with its lowest 64 atoms held, in a cell of 1.03 nm² by 27.5 Å, with a dipole correction. Its k-mesh is 2×2 shifted for structures and 3×3 shifted for energies, which are extrapolated from a Gaussian smearing of 0.2 eV. Each energy had a search for lower electronic states. rev-vdW-DF2's also tested for a magnet, and the other methods have spin only where it found one. Wavenumbers are with the slab held still, so by the reduced mass the stretch of a bond to one of its atoms is too low, by up to about half where that atom is much the lighter. Reactants and products are each at their lowest found, and apart, from runs that aren't among those timed here. Atoms count as bonded within 1.22 times the sum of their covalent radii plus 0.1 Å, and hollows of different stacking aren't told apart.", "search": "The learned potential PET-MAD began 18 scans and 40 guesses with the bonds half made, and refined the lowest, which it also tried at 24 other places. Another learned potential climbed from 32 copies of the lowest tops. DFT tried 2 of the lowest paths, and a lower one may exist. Moves between sites and conformers are taken to be faster than the step. One calculator jumped between all these structures, which is the likely cause of any warning on its trajectory's energy.", "known_errors": ["Against 15 barriers of small molecules on Ru, Rh, Ir and NiAl, derived from measurements (three are those of functionals that match molecular beams, one of them RPBE), the mean absolute error was 0.41 eV (46% of the mean size) in rev-vdW-DF2, 0.50 (55%) in r²SCAN+rVV10, 0.35 (39%) in optB88-vdW and 0.16 (18%) in RPBE. On average rev-vdW-DF2 put the 7 from the gas 0.56 eV (77%) too low, the 5 splittings on the surface 0.29 eV (31%) too low and the 3 recombinations 0.28 eV (22%) too high. In rev-vdW-DF2, 29 differences between them of over 0.2 eV (0.87 on average) were 58% off, and 86% had the right sign. So rev-vdW-DF2 missed our pass mark (0.2 eV and 25%, with differences under 50% off and 85% right in sign). RPBE met it. Trends between faces are barely tested. No measured case had a halogen, a precursor or a large ligand, or was on Mo or a silicide.", "A random 162 steps were searched again on PET-MAD alone, about three times as hard and from another seed. In rev-vdW-DF2 its top was over 0.1 eV lower (about 14% of a typical barrier) in 24, and that much higher in 11. Only 10 of the lower ones were converged saddles that lead to the products, and those were at most 0.5 eV lower.", "As a test of the program alone, VASP made r²SCAN+rVV10 single points on the same structures for 1099 steps of smaller fragments without spin. Its barriers differed from our DFT code's by a mean 0.004 eV (0.6% of their mean size), and by at most 0.03."], "outcome": "The top is a saddle that was converged on DFT's forces, with a negative curvature along its mode. DFT relaxations from its two sides gave the structures before and after it. Those could stop at 0.05 eV/Å, so either may be a shelf and no true minimum.", "top_above_the_reactants_eV": {"rev-vdW-DF2": 1.1, "r²SCAN+rVV10": 1.11, "optB88-vdW": 1.1, "RPBE": 1.12, "range": "0.02 eV, 2% of their mean size (0.01 eV without RPBE)"}, "reaction_energy_eV": {"rev-vdW-DF2": 0.09, "r²SCAN+rVV10": -0.06, "optB88-vdW": 0.1, "RPBE": 0.11, "range": "0.17 eV, of values near zero (0.16 eV without RPBE)", "signs": "differ"}, "rates": {"about": "By transition-state theory, at kT/h over the highest in free energy of the top and the two sides, with no tunnelling, diffusion or count of equivalent paths. Where two fragments meet, a constant is per site, and is to be multiplied by both coverages. The adsorbate's atoms vibrate harmonically on a rigid slab, with imaginary modes and those under 50 cm⁻¹ raised to that, which understates the entropy of what is loosely bound.", "°C": [200, 300, 400], "forward": {"rev-vdW-DF2_zero_point_change_to_the_top_eV": -0.08, "rev-vdW-DF2_prefactor_over_the_top_at_300_°C_per_s": "2.6e+13", "log10_rate_constant_per_s": {"rev-vdW-DF2": [2.5, 4.5, 5.9], "r²SCAN+rVV10": [2.4, 4.4, 5.8], "optB88-vdW": [2.5, 4.4, 5.9], "RPBE": [2.3, 4.3, 5.7], "range": [0.2, 0.2, 0.2], "range_without_RPBE": [0.1, 0.1, 0.1]}}, "backward": {"rev-vdW-DF2_zero_point_change_to_the_top_eV": -0.03, "rev-vdW-DF2_prefactor_over_the_top_at_300_°C_per_s": "6.3e+12", "log10_rate_constant_per_s": {"rev-vdW-DF2": [2.4, 4.2, 5.5], "r²SCAN+rVV10": [0.7, 2.9, 4.4], "optB88-vdW": [2.5, 4.3, 5.6], "RPBE": [2.5, 4.3, 5.6], "range": [1.8, 1.4, 1.2], "range_without_RPBE": [1.8, 1.4, 1.2]}}}, "in_rev-vdW-DF2": {"apart": {"CH3C(C)C*": "C to 3 Ir (×2); C to 1 Ir", "C*": "C to 3 Ir", "CH3CC*": "C to 3 Ir; C to 2 Ir"}, "along_the_path": {"before": {"eV_against_the_top_on_the_structures_mesh": -1.06, "parting_C2–C3_Å": 1.48, "bonded": "C to 3 Ir (×2); C to 1 Ir"}, "top": {"eV_against_the_top_on_the_structures_mesh": 0.0, "parting_C2–C3_Å": 2.18, "bonded": "C to 3 Ir (×2); C to 1 Ir"}, "after": {"eV_against_the_top_on_the_structures_mesh": -0.63, "parting_C2–C3_Å": 3.2, "bonded": "C to 3 Ir (×2); C to 2 Ir"}}, "at_the_top": {"bonds_to_the_slab_Å": {"C1–Ir(s)": [1.99, 2.08, 2.19], "C2–Ir(s)": [2.09], "C3–Ir(s)": [1.93, 1.96, 2.08]}, "own_bonds_Å": {"C1–C2": 1.36, "C2–C4": 1.47, "C4–H5": 1.1, "C4–H6": 1.1, "C4–H7": 1.1}, "bader_charge_e": -0.67, "bader_charges_e": {"C1": -0.32, "C2": -0.13, "C3": -0.45, "C4": 0.07, "H5": 0.06, "H6": 0.05, "H7": 0.06}, "work_function_eV": {"clean": 5.75, "with_it": 5.0}, "d_band_centre_of_the_bonded_atoms_when_clean_eV": -2.13, "largest_move_of_a_slab_atom_Å": 0.12, "wavenumbers_cm-1": "342i 99 140 158 308 337 377 431 509 544 582 899 939 1023 1337 1395 1407 1459 2925 2985 3038", "structure_Å": "C1 0.00 0.00 1.37; C2 1.05 -0.51 2.07; C3 1.47 -2.47 1.20; C4 1.75 -0.41 3.35; H5 2.66 -1.03 3.36; H6 1.09 -0.72 4.18; H7 2.03 0.64 3.52; Ir(s) -1.30 -0.78 0.07; Ir(s) 0.14 1.63 0.09; Ir(s) 1.60 -0.73 0.06; Ir(s) 0.07 -3.18 0.07; Ir(s) 2.94 -3.17 0.11"}}, "run_times": ["a search for a fragment's poses with the learned potential PET-MAD (103 atoms): 453 s on 16 vCPUs (AMD EPYC).", "a search for a step's saddles with the learned potential PET-MAD (103 atoms): 959 s on 16 vCPUs (AMD EPYC).", "rev-vdW-DF2 search for a saddle and its ends in our DFT code, with the learned potential PET-MAD choosing the steps (103 atoms): 1,356 s on 16 vCPUs (AMD EPYC).", "rev-vdW-DF2 relaxation of a slab in our DFT code (96 atoms): 58 s on 16 vCPUs (AMD EPYC).", "rev-vdW-DF2 single point on a slab in our DFT code, with a search for lower electronic states, 3 runs (96 to 103 atoms): 30 to 898 s each on 16 vCPUs (AMD EPYC).", "r²SCAN+rVV10 single point on a slab in our DFT code, with a search for lower electronic states, 2 runs (96 to 103 atoms): 206 to 389 s each on 16 vCPUs (AMD EPYC).", "optB88-vdW single point on a slab in our DFT code, with a search for lower electronic states, 2 runs (96 to 103 atoms): 52 to 108 s each on 16 vCPUs (AMD EPYC).", "RPBE single point on a slab in our DFT code, with a search for lower electronic states, 2 runs (96 to 103 atoms): 39 to 79 s each on 16 vCPUs (AMD EPYC).", "searches for saddles and their ends with a learned potential, and not DFT (103 atoms): 20 s on one shared H100.", "rev-vdW-DF2 force constants of an adsorbate by finite differences in our DFT code, 2 runs (103 atoms): 560 to 887 s each on 16 vCPUs (AMD EPYC)."]}